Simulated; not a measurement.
{"formula": "FeSbSe", "space_group": "P2_1/c", "property": "orbital make-up of the electronic states", "method": {"name": "r²SCAN, with Löwdin's projections of the states", "program": "our DFT code", "known_error": "In our tests on 61 crystals, our DFT code and VASP agreed within 0.05 eV on a centre and 1 point on a share nine times in ten, but another choice of orbitals often changes a share by 10 to 60% of itself, and typically moves a centre by 0.1 eV, or by 0.3 for an early metal's d and 0.7 for a metal's p."}, "notes": ["Our DFT code projects the states on free atoms' orbitals, made orthogonal by Löwdin's method, and our own script averages over energy, so counts and shares are approximate.", "A shell's centre is the mean energy of the middle 80% of its filled states, over all its element's atoms, and its marks are the means around their 10% and 90% points. Its count includes its share of the bonds, so a formally empty shell has one too.", "Energies are from the valence-band top, and states are counted down to −12 eV, or −17 for Sb 5s, Sb 5p and Se 4p. A shell may have gaps between its marks, so its centre is a mean and needn't be a level. Weight in a distant band can pull a mark far out, and the centre too.", "The shares of the highest filled and the lowest empty state are means over any states that are degenerate with them. Those within 0.3 eV can differ, since a flatter band nearby can outweigh that state.", "The rest of the states lies in shells that aren't named, such as most elements' outer s, or in no orbital, as between the atoms. Most metals' empty p shells aren't projected on, so their neighbours' counts and shares take in part of that weight.", "These states are calculated without spin–orbit coupling, which would split Sb 5p and Se 4p."], "caution": "The crystal's structure or ground state is in some doubt; see the notes after the results.", "structure": {"cell": {"a": 6.205, "b": 6.099, "c": 6.21, "beta": 113.35}, "sites": [["Fe", "4e", 0.2095, 0.0088, 0.2019], ["Sb", "4e", 0.357, 0.6379, 0.1249], ["Se", "4e", 0.1461, 0.1377, 0.8277]], "relaxed_in": "r²SCAN", "starting_structure": "a calculated one from the Materials Project"}, "values": {"filled_shells": {"Fe 3d": {"electrons_per_atom": 7.1, "centre_eV": -1.27, "lower_mark_eV": -3.8, "upper_mark_eV": -0.3}, "Sb 5s": {"electrons_per_atom": 1.7, "centre_eV": -9.08, "lower_mark_eV": -11.1, "upper_mark_eV": -4.3}, "Sb 5p": {"electrons_per_atom": 3.2, "centre_eV": -3.13, "lower_mark_eV": -7.8, "upper_mark_eV": -0.8}, "Se 4p": {"electrons_per_atom": 4.3, "centre_eV": -4.23, "lower_mark_eV": -6.8, "upper_mark_eV": -1.7}}, "shares_within_0.3_eV_of_the_valence_band_top_percent": {"Fe 3d": 81, "Sb 5p": 9, "Se 4p": 7, "the rest": 3}, "shares_within_0.3_eV_of_the_conduction_band_bottom_percent": {"Fe 3d": 73, "Se 4p": 16, "Sb 5p": 6, "Sb 5s": 3, "the rest": 3}, "shares_of_the_highest_filled_state_percent": {"Fe 3d": 61, "Sb 5p": 19, "Se 4p": 15, "Sb 5s": 1, "the rest": 5}, "shares_of_the_lowest_empty_state_percent": {"Fe 3d": 77, "Se 4p": 17, "Sb 5p": 4, "the rest": 1}}, "ground_state": {"method": "r²SCAN", "program": "our DFT code", "energy_above_hull_meV_per_atom": 137, "magnetic_order": "none"}, "notes_on_the_results": {"notes": ["The remaining notes are on the crystal's structure and ground state.", "Without spin–orbit coupling, a narrow gap in r²SCAN of a compound of Sb, Te, Hg or Tl can be too wide as well as too narrow."]}, "run_times": {"this_property": ["Our DFT code, r²SCAN single point with density of states (12 atoms, 5×5×5 k-mesh, 900-point k-mesh for the density of states): 42 s on 16 vCPUs (AMD EPYC)."]}}